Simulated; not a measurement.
{"property": "core-level binding energies and their shifts (XPS)", "surface": "amorphous Al₂O₃ with 7.2 OH per nm²", "species": "MoCl5 (molybdenum pentachloride), adsorbed whole. Its Mo is bonded to 1 O of the surface. It accepts 3 hydrogen bonds.", "structure_from": "r²SCAN+rVV10 in our DFT code relaxed it, after a search with a learned potential. It's the lowest structure found in which the adsorbate stays whole, and its reactions, which may lead lower, weren't searched for. In that functional it lies at -1.96 eV from the clean slab and the free adsorbate.", "series": ["Core levels after adsorption of compounds of Mo on amorphous Al₂O₃ with 7.2 OH per nm², changing the ligands", "Core levels after adsorption of the compounds MCl5 on amorphous Al₂O₃ with 7.2 OH per nm², changing the central atom M", "Core levels after adsorption of MoCl5 on hydroxylated amorphous oxides, changing the oxide"], "slab": "The slab was cut from a glass that the learned potential PET-MAD-S 1.6 quenched from the melt, and that r²SCAN+rVV10 relaxed to zero stress. Its lower part is held, and carries three split water molecules. That potential placed the water, and annealed the slab, and r²SCAN+rVV10 then chose among several forms. Here its cell has 36 Al, 61 O, 14 H, Mo and 5 Cl in all, on 1.11 nm², which makes 0.90 of the added species per nm². This is one patch of 1.1 nm² of one glass, whose sites differ from each other and from other patches'. The clean face is metastable, as a rearranged form of a slab of 111 atoms lies about 1.0 eV lower in r²SCAN+rVV10.", "definition": "A binding energy is the energy that takes one electron out of that atom's core shell, with the other electrons relaxed and the nuclei held, as in the main line of an X-ray photoelectron spectrum (XPS). It counts from the clean face's vacuum level, with the substrate's own lines held where they are on the clean face, as spectra are aligned in practice. A measured spectrum counts from the sample's Fermi level, and so lies several eV lower, so it's the distances between the lines here, the substrate's included, that compare with one. A shift is this line less the other, so that a positive one is a higher binding energy. Its initial-state part is the change in the depth of the shell's Kohn–Sham level without a hole, and its final-state part is the rest, which is negative where the hole is better screened. Satellites, multiplets and vibrations are left out.", "method": "Plane-wave PAW DFT in VASP 6.6.1, in r²SCAN, HSE06 and PBEsol, all on that one structure, with a cutoff of 450 eV, real-space projectors, Gaussian smearing of 0.05 eV, the Γ point, and the Coulomb kernel cut off across the vacuum. The PAW files are Al_GW, O, H, Mo_sv and Cl_GW. Each energy is the difference of two self-consistent total energies, with and without the hole (ΔSCF). The hole is spherical and has no spin, and the rest of the core is frozen. The runs are spin-polarised, with the total moment held at 1 μB. The electron leaves the slab. Our own classical correction turns the thin slab, with a hole in every cell, into a thick solid with one hole. It treats the hole as a charge in a layered dielectric (after Komsa and Pasquarello, Phys. Rev. Lett. 110, 095505, 2013), whose permittivity is the slab's own answer to a field in r²SCAN. With a hole the bands' fillings are held, with few or no empty bands, so VASP's warnings of too few bands and of their order are expected. The energy is minimised until a step gains under 3 meV, or for at most 21 steps (twice, if those still gain over 30), in PBEsol from the ground state's orbitals, and then in each other functional from the last one's. That aims at the state which grows out of the ground state, though where the hole pulls an empty level down, electrons can drift into it. Charges are Bader's, from critic2, and count the hole's own. They're only a rough guide to a shift, since a hole makes its atom's basin swell, and the border between two atoms of one element moves easily. So a species' gain of Bader electrons overstates what the hole draws from the slab, most of all where its atom is bonded to the surface. A bond here is a distance within about 0.4 Å of the sum of two covalent radii.", "scale": "", "known_errors": "Our lab check was on OH, water and small molecules on oxides, half of them on TiO₂. r²SCAN missed 14 measured shifts between two lines of one element in one sample by 0.30 eV on average, or 11% of their mean size (HSE06 by 0.31 eV and PBEsol by 0.29 eV), and by 1.1 at most, and had the right sign in 14 of the 14 of 0.2 eV or more. It missed 4 distances between lines of unlike elements by 0.34 eV on average, or 0.16% (HSE06 by 0.26 eV and PBEsol by 0.53 eV), and by 0.5 at most. That met our own marks. It had no case like this one, with such a species on this sort of substrate, so these values' errors may be larger. A transition metal's own line in a compound is less sure: r²SCAN missed 6 measured shifts of Ti, Cr, Fe and Co between gases by 0.45 eV on average, or 18% (HSE06 by 0.30 eV). The scale of Mo and Al is set in a metallic crystal, and carries over to other materials less well. On such scales r²SCAN's binding energies of gases were off from measurements by -0.1 to +0.1 eV for Sn, -1.2 to -0.3 eV for Ti, -1.1 to -0.3 eV for Cr, +0.3 to +0.4 eV for Fe and +0.2 to +0.9 eV for Co (at most 0.3%), and no other element was tested. A distance between such a line and another element's has that error too, and shifts between like compounds should be surer. On the molecules by which we chose the PAW files, r²SCAN's shifts differed on average from those of all-electron PySCF, whose whole core relaxes, by 0.17 eV for Mo (3%; 4 molecules; 0.04 eV in the final-state part alone), 0.09 eV for Cl (3%; 7 molecules; 0.03 eV in the final-state part alone), 0.03 eV for O (2%; 8 molecules; 0.05 eV in the final-state part alone) and 0.15 eV for Al (6%; 6 molecules; 0.09 eV in the final-state part alone). In tests on a few insulators and semiconductors, a line moved by 0.03 eV on average and 0.16 at most with the holes twice as far apart, at the same coverage (21 holes, in PBEsol); by 0.03 eV on average and 0.10 at most with a thicker slab (9 holes, in PBEsol); by 0.01 eV on average and 0.08 at most with a finer k-mesh (15 holes, in PBEsol); by 0.03 eV on average and 0.13 at most with a cutoff of 600 eV and exact projectors (9 holes, in r²SCAN). Between our thin slabs of one compound, the distance of the substrate's own lines from each other varies by up to about 0.4 eV (0.7 in SrTiO₃). No shift of a surface species from a free molecule was checked against measurements, and such a one also has the error of the face's vacuum level. The lines are for this coverage, and include the field of the species in the other cells. In three PBEsol tests outside metals, a quarter of the coverage moved a line by 0.14 to 0.37 eV, or 14 to 27% of the species' change to the vacuum level. A line also depends on its structure: bonds 0.02 Å shorter moved one molecule's Hf 4f by 0.22 eV.", "substrate": {"about": "Its own lines are of a hole on one atom near the clean slab's middle, which is only 5 Å under its outermost atoms, moved by their initial-state shifts to the mean of that element's atoms there.", "binding_energy_eV": {"Al 2p3/2": {"r²SCAN": 79.2, "HSE06": 79.16, "PBEsol": 78.93}, "O 1s": {"r²SCAN": 536.03, "HSE06": 535.99, "PBEsol": 536.04}}, "standard_deviation_of_those_atoms'_levels_in_r²SCAN_eV": {"Al": 0.38, "O": 0.44}, "electronic_permittivity_in_the_slab's_middle_in_r²SCAN": 2.8, "change_of_the_vacuum_level_from_the_clean_face's_in_r²SCAN_eV": 0.73}, "lines": [{"line": "Mo 3d5/2", "atom": "Mo1", "which_is": "Mo in MoCl5, bonded to 5 Cl, and to O of the surface", "atoms_like_it_with_itself": 1, "bond_lengths_ang": {"Cl": [2.23, 2.31, 2.31, 2.35, 2.37], "surface O": [2.09]}, "height_over_the_clean_face's_outermost_heavy_atom_ang": 1.1, "rerun": "So r²SCAN and HSE06 were run again from r²SCAN's own ground state, which stops sooner, with less of that transfer, and those are the values here. Where a transfer is real, the first value may be the better one. PBEsol's correction for the images takes the new dipole too. At first r²SCAN gave 236.71 eV.", "doubt": "Its energy was slow to settle, probably as electrons drifted into a level that the hole pulls down. So every functional's value may include some or all of that transfer, and a measured line may be split, or lie higher. The atom has a moment, so its measured line is split by the hole's spin, and this is only about the mean of those parts.", "binding_energy_eV": {"r²SCAN": 237.19, "HSE06": null, "PBEsol": 236.56}, "why_null": {"HSE06": "Its electrons went on drifting, and so no longer fit the correction for the hole's images, which is r²SCAN's."}, "shifts": [{"from": "free Mo(CO)6's Mo bonded to 6 C", "eV": {"r²SCAN": 2.34, "PBEsol": 1.76}, "initial-state_part_in_r²SCAN_eV": 3.52, "final-state_part_in_r²SCAN_eV": -1.18}], "in_r²SCAN": {"bader_charge_without_and_with_the_hole_e": [2.15, 1.79], "species'_gain_of_bader_electrons_with_the_hole": 0.42, "moment_without_and_with_the_hole_muB": [0.85, 0.87], "correction_for_the_hole's_images_already_included_eV": 3.03}}, {"line": "Cl 2p3/2", "atom": "Cl2", "which_is": "Cl in MoCl5, bonded to Mo", "atoms_like_it_with_itself": 4, "bond_lengths_ang": {"Mo": [2.35]}, "hydrogen_bonds": ["accepted from O, 2.51 Å from the H", "accepted from O, 2.55 Å from the H"], "height_over_the_clean_face's_outermost_heavy_atom_ang": 1.4, "binding_energy_eV": {"r²SCAN": 203.77, "HSE06": 203.87, "PBEsol": 203.73}, "shifts": [{"from": "free HCl's Cl bonded to H", "eV": {"r²SCAN": -3.62, "HSE06": -3.52, "PBEsol": -3.66}, "initial-state_part_in_r²SCAN_eV": -0.79, "final-state_part_in_r²SCAN_eV": -2.83}], "in_r²SCAN": {"bader_charge_without_and_with_the_hole_e": [-0.51, 0.07], "species'_gain_of_bader_electrons_with_the_hole": 0.17, "range_of_the_like_atoms'_initial-state_shifts_from_this_one_eV": [-0.06, 0.24], "correction_for_the_hole's_images_already_included_eV": 3.12}}, {"line": "Cl 2p3/2", "atom": "Cl3", "which_is": "Cl in MoCl5, bonded to Mo", "atoms_like_it_with_itself": 1, "bond_lengths_ang": {"Mo": [2.23]}, "height_over_the_clean_face's_outermost_heavy_atom_ang": 2.9, "rerun": "So r²SCAN and HSE06 were run again from r²SCAN's own ground state, which stops sooner, with less of that transfer, and those are the values here. Where a transfer is real, the first value may be the better one. PBEsol's correction for the images takes the new dipole too. At first r²SCAN gave 203.97 eV.", "doubt": "Its energy was slow to settle, probably as electrons drifted into a level that the hole pulls down. So every functional's value may include some or all of that transfer, and a measured line may be split, or lie higher. ", "binding_energy_eV": {"r²SCAN": 204.35, "HSE06": 204.49, "PBEsol": 204.22}, "shifts": [{"from": "free HCl's Cl bonded to H", "eV": {"r²SCAN": -3.04, "HSE06": -2.9, "PBEsol": -3.17}, "initial-state_part_in_r²SCAN_eV": 0.15, "final-state_part_in_r²SCAN_eV": -3.19}], "in_r²SCAN": {"bader_charge_without_and_with_the_hole_e": [-0.37, 0.13], "species'_gain_of_bader_electrons_with_the_hole": 0.28, "correction_for_the_hole's_images_already_included_eV": 3.15}}, {"line": "O 1s", "atom": "O4", "which_is": "surface O bonded to H and Al, and to Mo of the species", "atoms_like_it_with_itself": 1, "bond_lengths_ang": {"H": [0.97], "Al": [1.91], "species Mo": [2.09]}, "height_over_the_clean_face's_outermost_heavy_atom_ang": -0.5, "binding_energy_eV": {"r²SCAN": 537.34, "HSE06": 537.4, "PBEsol": 537.28}, "shifts": [{"from": "the substrate's own line", "eV": {"r²SCAN": 1.31, "HSE06": 1.41, "PBEsol": 1.24}, "initial-state_part_in_r²SCAN_eV": 1.43, "final-state_part_in_r²SCAN_eV": -0.12}], "in_r²SCAN": {"bader_charge_without_and_with_the_hole_e": [-1.35, null], "correction_for_the_hole's_images_already_included_eV": 3.01}}], "agreement_of_the_functionals": {"shifts_whose_sign_they_agree_on": 4, "shifts_whose_sign_they_disagree_on": 0, "their_mean_span": "0.29 eV, or 11% of the shifts' mean size"}, "clean_face's_top_atoms'_binding_energies_in_r²SCAN_eV": ["O bonded to H and 2 Al, 1.3 Å deep: 537.32", "O bonded to H and 2 Al, 2.4 Å deep: 537.54", "O bonded to H and Al, 0.0 Å deep: 536.31", "O bonded to H and Al, 0.5 Å deep: 537.19", "O bonded to H and 3 Al, 2.9 Å deep: 537.35", "O bonded to 3 Al, 2.8 Å deep: 535.97", "O bonded to 3 Al, 2.8 Å deep: 536.76", "O bonded to 2 Al, 2.5 Å deep: 535.84"], "structure": {"about": "In Å, with z along the outward normal. The atoms with lines are numbered, and the rest of the species and the slab's nearest atoms follow.", "cell_ang": [[10.363, 0.0, 0.0], [-0.074, 10.699, 0.0], [0.0, 0.0, 25.0]], "atoms": ["Mo1 0.00 0.00 0.00", "Cl2 -1.98 -1.25 0.21", "Cl3 -0.43 1.26 1.79", "O4 0.42 -1.20 -1.66", "Cl 2.03 1.13 -0.49", "Cl 1.20 -1.67 1.06", "Cl -1.05 1.31 -1.59", "H 0.83 -2.02 -1.35", "Al 0.19 -1.22 -3.55", "H 1.37 0.58 -2.58", "H -1.83 -1.32 -2.29", "O 1.27 0.33 -3.52", "H -3.90 -0.06 -0.97", "O -1.64 -1.52 -3.22", "O 0.85 -2.97 -3.55", "H -6.10 2.85 -1.30", "O -3.01 3.66 -1.12", "O -4.55 -0.20 -1.67", "O -3.72 2.07 -3.50", "H -4.44 -1.97 -2.10", "H -2.44 4.39 -0.89", "O -1.78 0.66 -4.90", "Al -2.35 2.33 -4.71", "O -5.50 2.69 -2.03"]}, "run_times": ["the ground state of a slab in VASP, in PBEsol and then r²SCAN and then HSE06, with its answer to a field (117 atoms): 1,494 s on 16 vCPUs (Intel Xeon).", "a core hole of a slab in VASP, in PBEsol and then r²SCAN and then HSE06, 4 runs (117 atoms): 901 to 2,210 s each on 16 vCPUs (AMD EPYC, Intel Xeon).", "a core hole of a slab in VASP, in r²SCAN and then HSE06, 2 runs (117 atoms): 1,581 to 2,659 s each on 16 vCPUs (AMD EPYC, Intel Xeon)."]}